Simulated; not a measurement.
{"formula": "AuSb2", "space_group": "Pnnm", "property": "electric field gradients and quadrupole couplings", "method": {"name": "r²SCAN+rVV10", "program": "dft", "known_error": "These runs use's own PAW data, which differ from the ground state's."}, "notes": ["The gradients are for atoms at rest. Vzz is the tensor's principal value of largest size. A coupling is the size of eQVzz/h, for the isotope's tabulated quadrupole moment Q (Stone, IAEA, INDC(NDS)-0833, 2021).", "Spin–orbit coupling is left out, which can move the gradients at and beside Au and Sb. In our tests it moved some heavy elements' by next to nothing, and Bi's in Bi₂Se₃ by over half."], "caution": "Some of these results are doubtful; see the notes after them.", "structure": {"cell": {"a": 5.424, "b": 6.733, "c": 4.294}, "sites": [["Au", "2a", 0, 0, 0], ["Sb", "4g", 0.2131, 0.3721, 0]], "relaxed_in": "r²SCAN+rVV10", "starting_structure": "a calculated one from the Alexandria database"}, "values": {"sites": {"Au": {"Vzz_1e21_V_per_m2": -5.88, "asymmetry": 0.18, "Vzz_axis": "along c", "isotope": "197Au", "quadrupole_coupling_size_MHz": 77.8, "highest_NQR_line_MHz": 39.1}, "Sb": {"Vzz_1e21_V_per_m2": 4.8, "asymmetry": 0.93, "isotope": "121Sb", "quadrupole_coupling_size_MHz": 63.0, "highest_NQR_line_MHz": 16.8}}}, "ground_state": {"method": "r²SCAN+rVV10", "program": "dft", "energy_above_hull_meV_per_atom": 25, "magnetic_order": "none"}, "notes_on_the_results": {"notes": ["By Löwdin's projections in the DFT code, Au's d orbitals hold 9.54 electrons, and dxy + dx²−y² − (dxz + dyz)/2 − dz² is +0.01, with z along the axis of Vzz. These counts move charge from anions to cations, so they compare only between sites with like neighbours, and to about 0.03 electron. A positive imbalance makes Vzz more positive, but uneven p orbitals, which aren't counted, often outweigh it.", "The gradient at Au is less sure than the known error says. Those of linear gold(I) were 11 to 38% too small, and those of square-planar gold(III) up to 1.9 mm/s off, most of all where the measured one is near zero.", "At Sb, a coarser mesh of k-points may change the gradient by up to a quarter, or by 0.04 × 10²¹ V/m² where it is small.", "Where the asymmetry is near 1, Vzz's sign and axis say little.", "The remaining notes are on the crystal's structure and ground state.", "The crystal lies 25 meV per atom above another structure of this formula, a measured one (COD 9016730) in space group Pa-3."]}, "run_times": {"this_property": ["r²SCAN+rVV10 single point with electric field gradients (6 atoms, 2,464 k-points): 1.8 min on 4 vCPUs (Intel Xeon).", "r²SCAN+rVV10 single point with electric field gradients on a coarser k-mesh as a check (6 atoms, 1,188 k-points): 80 s on 4 vCPUs (Intel Xeon).", "r²SCAN+rVV10 single point (6 atoms, 560 k-points): 44 s on 4 vCPUs (Intel Xeon).", "Together these used 16 vCPU-minutes."]}}